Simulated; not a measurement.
{"formula": "CeAl2", "space_group": "Fd-3m", "property": "relaxed structure and ground state", "method": {"name": "r²SCAN", "program": "dft", "in_general": "The crystal is relaxed with density functional theory in a plane-wave PAW code, using r²SCAN, a meta-GGA functional, with spin. DFT starts from a learned potential's guess (PET-MAD or PET-OMat) where that lies near the starting structure, and from the starting structure too where the guess goes far. A few collinear magnetic orders are tried wherever a moment survives, and the relaxation keeps the starting symmetry unless such an order lowers it. All this is at 0 K, for perfectly ordered crystals, without zero-point energy, spin–orbit coupling, a Hubbard U or long-range dispersion forces."}, "notes": ["r²SCAN leaves the 4f electron of trivalent Ce at the Fermi level, which can make an insulator a metal. A partly filled 4f shell has several states in r²SCAN, and a calculation can end in one that is up to 0.1 eV per atom above the lowest."], "caution": "Some of these results are doubtful; see the notes after them.", "values": {"volume_Å3_per_atom": 21.26, "density_g_per_cm3": 5.05, "formation_energy_eV_per_atom": -0.517, "cohesive_energy_eV_per_atom": 4.24, "band_gap_eV": 0.0, "magnetic_order": "ferromagnetic", "net_spin_moment_μB_per_formula_unit": 1.09, "largest_atomic_spin_moment_μB": 0.95}, "structure": {"origin_choice": 2, "cell": {"a": 7.99}, "sites": [["Ce", "8a", 0.125, 0.125, 0.125], ["Al", "16d", 0.5, 0.5, 0.5]], "relaxed_in": "r²SCAN", "starting_structure": "a measured one from the Crystallography Open Database", "before_relaxation": {"space_group": "Fd-3m", "origin_choice": 2, "cell": {"a": 8.05}, "sites": [["Ce", "8a", 0.125, 0.125, 0.125], ["Al", "16d", 0.5, 0.5, 0.5]]}}, "measured": ["Measured at an unlisted temperature: a = 8.050 Å (Lees and Coles, Journal of Magnetism and Magnetic Materials 116, 386, 1992; COD 1540243). The relaxed volume is 2.2% smaller."], "notes_on_the_results": {"notes": ["Relaxed CeAl₂: space group Fd-3m, 6 atoms in the primitive cell, 21.26 Å³ per atom, 5.05 g/cm³", "Neighbours: Ce has 12 Al at 3.31 Å and 4 Ce at 3.46 Å. Al has 6 Al at 2.83 Å and 6 Ce at 3.31 Å [icosahedron].", "Formation energy: −0.517 eV per atom, from fcc Ce (space group Fm-3m) and fcc Al (space group Fm-3m).", "Magnetism: undecided, since an order that lay near or below parallel spins in rougher runs has no final run on this structure. The results here are for the lowest that has one, which is ferromagnetic, with a net moment of 1.09 μB per formula unit (μ₀M = 0.199 T). The moments within atomic spheres, whose radii are about 0.4 of each atom's shortest bond and so grow with it, are Ce 0.95 μB.", "This is the lowest state found from eight collinear starts. On the structure to which parallel spins first relaxed, rougher runs with fewer k-points give the states these energies in meV per Ce, by the share of Ce–Ce pairs that are opposed: 3/4 at 3.44 Å and 5/12 at 6.60 Å, −43; 1/4 at 3.44 Å and 7/12 at 6.60 Å, −40; 1/4 at 3.44 Å and 3/4 at 6.60 Å, −4.4; half at 3.44 Å and half at 6.60 Å, −0.3; parallel, 0. With each relaxed and with the full k-points, the best other state lies 4.0 meV per Ce higher. The list leaves out further states, from +23 up.", "Parallel spins gain 56 meV per Ce by a distortion that changes the crystal's symmetry, to which an opposed order led. Much of that gain may come from another filling of the f orbitals, and not from the atoms' moves.", "That distortion strains the crystal by up to 0.6%, which is averaged out in the structure above.", "Another order, which lay 4.4 meV per Ce below parallel spins in the rougher runs, has no final run on this state's structure. So their lead may be smaller, and none is counted.", "The list is from before parallel spins gained 56 meV per Ce, so its differences hold much of that gain, and aren't couplings of the spins.", "Band gap (r²SCAN): none, so it is a metal. The density of states at the Fermi level, averaged over about 0.1 eV, is 1.00 per eV per atom. Its spin polarisation is 39%, in favour of the majority spin."], "on_the_method": {"caveats": ["Another order, which lay 4.4 meV per Ce below parallel spins in the rougher runs, has no final run on this state's structure. So their lead may be smaller, and none is counted."]}}, "run_times": {"this_calculation": ["r²SCAN single point, 7 runs (6 atoms): from 9 s (7×7×7 k-mesh, light settings) to 46 s (7×7×7 k-mesh, spin-polarised, light settings) on 4 vCPUs (Intel Xeon), summing to 3.1 min.", "r²SCAN single point, 10 runs (spin-polarised): from 23 s (12 atoms, 256 k-points, light settings) to 7.1 min (24 atoms, 180 k-points) on 16 vCPUs, summing to 19 min.", "r²SCAN relaxation (6 atoms, 7×7×7 k-mesh, spin-polarised, 5 steps): 76 s on 4 vCPUs (Intel Xeon).", "r²SCAN relaxation, 5 runs (spin-polarised): from 2.6 min (12 atoms, 196 k-points, 5 steps) to 11 min (24 atoms, 80 k-points, 5 steps) on 16 vCPUs, summing to 25 min.", "r²SCAN relaxation, with its SCF unconverged (24 atoms, 80 k-points, spin-polarised): 3.5 min on 16 vCPUs (Intel Xeon).", "r²SCAN single point with band energies (6 atoms, 9×9×9 k-mesh, bands at 254 k-points, spin-polarised): 23 s on 16 vCPUs (AMD EPYC).", "Together these used 13 vCPU-hours."]}}